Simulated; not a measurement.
{"material": "amorphous Sn₄₇In₂₃Ga₂₀Zn₁₀ oxide", "family": "amorphous oxide semiconductors", "design": {"base": "Sn", "second": "Ga", "second_percent": 20, "third": "Zn", "third_percent": 10, "fourth": "In", "fourth_percent": 23}, "nominal_atomic_percent": {"Ga": 7.45, "In": 8.57, "O": 62.76, "Sn": 17.5, "Zn": 3.72}, "method": "One cell of this glass, which learned potentials quenched from the melt and DFT then relaxed. One cell's values scatter about the glass's. Springs kept the hot anions from pairing. So fast a quench leaves more disorder than a real glass has, and the composition may really crystallise or unmix. VASP then calculated the cells in r²SCAN+rVV10 at one k-point, without spin. A cell counts as relaxed if no force is over 0.15 eV/Å. A learned potential proposes how the ions follow a strain or a field, and directions in which it slides are pinned. That can leave one cell's modulus a fifth too high. The moduli are Voigt's averages, an upper bound. Neighbours are counted within 1.32 times the cation's usual distance to its three nearest anions, and their means are over the cations. The mean bond length averages each kind of bond's median. The formation energy is from the elements' crystals and molecules, whose runs had their own cutoff and k-meshes, with no correction. The electrons' responses are plain r²SCAN's. ε∞ is from our DFT code, by perturbation theory on a 3×3×3 mesh, with the cells as VASP had relaxed them. The ions' part of κ is VASP's, with Born charges from a finite field at one k-point. The spectrum is VASP's, of independent electrons on a 3×3×3 mesh, with the empty bands raised by HSE06's shift. Tauc's line is fitted where α is 30,000 to 200,000 per cm, and no gap is given where it ends well below the cells' lowest transitions. The index is at 633 nm, from our DFT code's ε∞, with that spectrum's dispersion.", "check_against_measurements": {"summary": "Against measurements on dense films and bulk glasses of oxides and oxynitrides, this method's mean error, and its root-mean-square error in a change, were: density 1% low and 5% (45 cases); Young's modulus 18% low and 21% (29 cases); index 1% high and 3% (34 cases); dielectric constant κ 3% low and 37% (76 cases); Tauc gap 13% low and 23% (31 cases, and 1 with no value). Over amorphous materials of all sorts, they were 1% high and 2% for 50 bond lengths, and 1% high and 13% for 53 coordination numbers. No formation energy or thermal conductivity was compared. Those cases had ε∞ from VASP's finite field at one k-point, so the index and κ with our DFT code's ε∞ haven't been compared with measurements.", "properties": {"density": {"bar": "met", "least_change_taken_as_resolved": "12%"}, "Young's modulus": {"bar": "missed, with an error in a change of 21% (23% among films), against a bar of 11% and 64% for predicting no change", "least_change_taken_as_resolved": "26%"}, "refractive index": {"bar": "missed, with an error in a change of 4.1% among films, against a bar of 3.5% and 19% for predicting no change", "least_change_taken_as_resolved": "7%"}, "dielectric constant κ": {"bar": "missed, with an error in a change of 37% (45% among films), against a bar of 15% and 90% for predicting no change", "least_change_taken_as_resolved": "57%"}, "mean bond length": {"bar": "missed, with an error in a change of 2.7% among films, against a bar of 2% and 22% for predicting no change", "least_change_taken_as_resolved": "4%"}, "mean coordination number": {"bar": "missed, with an error in a change of 13% (15% among films), against a bar of 10% and 69% for predicting no change", "least_change_taken_as_resolved": "17%"}}}, "atoms_in_the_cell": {"Ga": 7, "In": 9, "O": 64, "Sn": 18, "Zn": 4}, "density_g_per_cm3": 6.437, "youngs_modulus_gpa": 139.098, "mean_coordination": 5.579, "mean_bond_length_angstrom": 2.059, "formation_energy_ev_per_atom": -1.806, "static_dielectric_constant": 13.949, "refractive_index": 2.107, "bulk_modulus_gpa": 129.446, "shear_modulus_gpa": 52.652, "electronic_dielectric_constant": 4.224, "hse06_gap_between_levels_at_gamma_ev": 2.392, "failures": [], "structure_from_the_learned_potential": {"cubic_cell_side_angstrom": 10.853, "positions_angstrom": {"Ga": [[7.627, 9.695, 6.946], [3.167, 5.55, 4.1], [9.223, 7.272, 6.497], [1.044, 4.532, 1.834], [10.648, 9.582, 2.124], [4.279, 3.164, 2.239], [6.833, 1.195, 2.701]], "In": [[8.852, 3.914, 3.081], [4.353, 8.126, 8.863], [5.846, 6.819, 6.354], [6.847, 3.607, 0.173], [5.749, 9.053, 0.828], [3.986, 8.502, 3.545], [0.559, 7.332, 10.214], [7.756, 8.948, 3.725], [2.683, 2.946, 10.187]], "O": [[8.922, 0.349, 7.151], [9.721, 3.595, 5.011], [4.104, 9.926, 10.01], [8.602, 2.297, 0.34], [0.704, 9.3, 9.564], [4.164, 9.821, 1.97], [2.827, 9.083, 7.726], [0.407, 2.627, 2.229], [1.07, 0.693, 7.896], [3.286, 6.708, 2.627], [7.209, 10.338, 2.16], [3.511, 4.933, 9.778], [5.986, 2.496, 1.714], [10.156, 5.093, 1.975], [5.025, 9.213, 5.221], [7.295, 2.562, 6.198], [4.587, 7.422, 10.791], [8.237, 6.932, 3.129], [6.597, 2.372, 9.084], [6.985, 4.468, 4.049], [1.534, 6.757, 8.452], [8.155, 5.984, 7.363], [4.515, 1.971, 6.174], [10.764, 6.594, 5.877], [4.159, 3.956, 3.95], [0.753, 4.427, 7.522], [5.673, 1.484, 4.077], [10.669, 0.861, 4.842], [2.133, 8.339, 4.787], [8.927, 8.585, 8.045], [1.412, 4.92, 3.652], [1.295, 10.434, 2.877], [10.401, 8.087, 1.097], [7.708, 8.11, 5.746], [8.379, 1.918, 3.404], [3.19, 1.702, 2.664], [9.068, 3.342, 8.211], [7.478, 10.663, 5.165], [6.893, 5.064, 9.478], [1.735, 0.883, 10.776], [2.959, 3.152, 8.063], [2.361, 0.344, 5.195], [9.871, 0.168, 1.405], [5.155, 4.955, 1.523], [9.721, 0.478, 9.712], [2.808, 3.954, 1.304], [7.607, 7.708, 0.185], [7.691, 5.024, 1.505], [4.293, 1.74, 10.714], [0.564, 3.378, 10.405], [4.984, 6.443, 4.524], [1.522, 6.048, 0.616], [2.374, 5.674, 5.869], [3.651, 0.733, 8.151], [5.72, 4.651, 6.682], [9.617, 6.168, 9.992], [5.97, 7.971, 2.652], [1.677, 2.879, 5.318], [6.325, 7.895, 8.159], [3.96, 6.696, 7.412], [6.668, 10.47, 10.324], [0.213, 9.087, 6.591], [9.937, 9.152, 3.792], [6.117, 10.648, 7.513]], "Sn": [[8.856, 1.556, 5.354], [10.368, 10.211, 8.169], [5.334, 0.724, 9.288], [2.713, 5.118, 7.933], [5.379, 0.224, 5.631], [1.832, 7.655, 6.653], [1.483, 1.633, 3.674], [0.527, 4.617, 5.521], [7.284, 4.012, 7.752], [3.541, 5.918, 0.728], [0.757, 9.862, 4.8], [7.781, 6.916, 9.208], [10.639, 1.721, 0.417], [6.314, 5.99, 2.893], [9.015, 6.606, 1.28], [5.67, 3.32, 5.111], [2.525, 1.704, 6.74], [2.32, 10.484, 9.18]], "Zn": [[3.295, 0.436, 1.205], [10.419, 4.399, 9.044], [8.218, 0.135, 0.433], [8.483, 1.709, 8.992]]}}, "structure_relaxed_by_dft": {"cubic_cell_side_angstrom": 10.844, "positions_angstrom": {"Ga": [[7.605, 9.682, 6.948], [3.17, 5.54, 4.101], [9.216, 7.267, 6.485], [1.041, 4.53, 1.823], [10.64, 9.571, 2.129], [4.282, 3.146, 2.227], [6.837, 1.179, 2.692]], "In": [[8.857, 3.887, 3.056], [4.354, 8.125, 8.864], [5.832, 6.832, 6.342], [6.839, 3.609, 0.167], [5.759, 9.049, 0.832], [3.977, 8.491, 3.539], [0.557, 7.332, 10.204], [7.751, 8.937, 3.729], [2.672, 2.945, 10.177]], "O": [[8.907, 0.363, 7.155], [9.714, 3.585, 5.007], [4.091, 9.922, 10.02], [8.6, 2.311, 0.352], [0.705, 9.294, 9.552], [4.176, 9.818, 1.978], [2.828, 9.075, 7.72], [0.391, 2.623, 2.238], [1.061, 0.695, 7.883], [3.278, 6.704, 2.621], [7.212, 10.31, 2.147], [3.504, 4.938, 9.771], [5.991, 2.482, 1.703], [10.142, 5.09, 1.962], [5.02, 9.186, 5.224], [7.292, 2.561, 6.193], [4.589, 7.421, 10.79], [8.24, 6.924, 3.14], [6.585, 2.383, 9.069], [6.983, 4.442, 4.027], [1.533, 6.755, 8.447], [8.158, 5.974, 7.363], [4.51, 1.971, 6.17], [10.763, 6.59, 5.868], [4.157, 3.938, 3.946], [0.752, 4.42, 7.522], [5.663, 1.47, 4.064], [10.67, 0.857, 4.853], [2.137, 8.333, 4.786], [8.927, 8.577, 8.042], [1.409, 4.911, 3.65], [1.307, 10.423, 2.875], [10.389, 8.078, 1.097], [7.692, 8.095, 5.742], [8.383, 1.899, 3.406], [3.178, 1.693, 2.658], [9.056, 3.344, 8.207], [7.47, 10.652, 5.16], [6.875, 5.076, 9.469], [1.723, 0.885, 10.765], [2.969, 3.156, 8.053], [2.374, 0.335, 5.2], [9.862, 0.174, 1.417], [5.15, 4.946, 1.522], [9.707, 0.479, 9.709], [2.804, 3.95, 1.3], [7.602, 7.719, 0.184], [7.677, 5.033, 1.488], [4.294, 1.755, 10.708], [0.56, 3.393, 10.417], [4.98, 6.427, 4.516], [1.524, 6.054, 0.616], [2.382, 5.674, 5.87], [3.646, 0.735, 8.148], [5.714, 4.657, 6.667], [9.605, 6.165, 9.982], [5.966, 7.956, 2.651], [1.68, 2.879, 5.317], [6.326, 7.907, 8.155], [3.971, 6.688, 7.418], [6.662, 10.472, 10.308], [0.213, 9.083, 6.589], [9.933, 9.14, 3.805], [6.095, 10.643, 7.507]], "Sn": [[8.854, 1.553, 5.354], [10.354, 10.208, 8.165], [5.329, 0.736, 9.28], [2.715, 5.12, 7.926], [5.364, 0.216, 5.62], [1.825, 7.653, 6.649], [1.483, 1.636, 3.675], [0.527, 4.613, 5.516], [7.273, 4.021, 7.745], [3.541, 5.914, 0.728], [0.764, 9.855, 4.798], [7.776, 6.918, 9.201], [10.626, 1.725, 0.42], [6.312, 5.977, 2.889], [9.004, 6.603, 1.281], [5.67, 3.31, 5.106], [2.523, 1.705, 6.737], [2.316, 10.478, 9.17]], "Zn": [[3.288, 0.423, 1.198], [10.403, 4.405, 9.048], [8.223, 0.128, 0.419], [8.465, 1.697, 8.963]]}}, "run_times": ["r²SCAN response to a field in our DFT code, 4 runs (99 to 102 atoms): 29 to 35 s each on one H100."]}